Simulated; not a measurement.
{"formula": "SrZnF4", "space_group": "I4_1/a", "property": "orbital make-up of the electronic states", "method": {"name": "r²SCAN, with Löwdin's projections of the states", "program": "our DFT code", "known_error": "In our tests on 61 crystals, our DFT code and VASP agreed within 0.05 eV on a centre and 1 point on a share nine times in ten, but another choice of orbitals often changes a share by 10 to 60% of itself, and typically moves a centre by 0.1 eV, or by 0.3 for an early metal's d and 0.7 for a metal's p."}, "notes": ["Our DFT code projects the states on free atoms' orbitals, made orthogonal by Löwdin's method, and our own script averages over energy, so counts and shares are approximate.", "A shell's centre is the mean energy of the middle 80% of its filled states, over all its element's atoms, and its marks are the means around their 10% and 90% points. Its count includes its share of the bonds, so a formally empty shell has one too.", "What a shell has below the lowest energy that is counted, as in the 2s bands of N, O and F, is left out, so its count can be short.", "In our tests against measurement (in arXiv:1505.05245 and arXiv:2007.11150), r²SCAN put the d states of Zn and Cd 1.6 to 3.2 eV too high.", "Energies are from the valence-band top, and states are counted down to −12 eV, or −17 for Zn 3d. A shell may have gaps between its marks, so its centre is a mean and needn't be a level. Weight in a distant band can pull a mark far out, and the centre too.", "The shares of the highest filled and the lowest empty state are means over any states that are degenerate with them. Those within 0.3 eV can differ, since a flatter band nearby can outweigh that state.", "The empty d shell of Sr is projected on for the shares, and not for the counts.", "The d shell of Sr is wide enough to take in part of the neighbours' states, so its weight in the filled states can be too high.", "The remaining notes are on the crystal's structure and ground state.", "The gap of a halide in r²SCAN is typically 25 to 35% too narrow, by our tests."], "caution": "Some of these results are doubtful; see the notes after them.", "structure": {"origin_choice": 2, "cell": {"a": 5.444, "c": 11.636}, "sites": [["Sr", "4a", 0, 0.25, 0.125], ["Zn", "4b", 0, 0.25, 0.625], ["F", "16f", 0.1643, -0.0033, 0.7103]], "relaxed_in": "r²SCAN", "starting_structure": "a measured one from the Crystallography Open Database"}, "values": {"filled_shells": {"Zn 3d": {"electrons_per_atom": 9.9, "centre_eV": -2.4, "lower_mark_eV": -3.6, "upper_mark_eV": -0.3}, "F 2p": {"electrons_per_atom": 5.8, "centre_eV": -1.65, "lower_mark_eV": -3.5, "upper_mark_eV": -0.4}}, "shares_within_0.3_eV_of_the_valence_band_top_percent": {"F 2p": 63, "Zn 3d": 35, "Sr 4d": 1, "the rest": 1}, "shares_within_0.3_eV_of_the_conduction_band_bottom_percent": {"F 2p": 6, "the rest": 93}, "shares_of_the_highest_filled_state_percent": {"F 2p": 69, "Zn 3d": 30, "the rest": 1}, "shares_of_the_lowest_empty_state_percent": {"F 2p": 5, "the rest": 95}}, "ground_state": {"method": "r²SCAN", "program": "our DFT code", "energy_above_hull_meV_per_atom": 17, "magnetic_order": "none"}, "notes_on_the_results": {"notes": ["The rest of the states lies in shells that aren't named, such as most elements' outer s, or in no orbital, as between the atoms. At the conduction-band bottom it is so large that the named shells are a poor description. Most metals' empty p shells aren't projected on, so their neighbours' counts and shares take in part of that weight."]}, "run_times": {"this_property": ["Our DFT code, r²SCAN single point with density of states, 2 runs (12 atoms, 5×5×5 k-mesh, 11×11×11 k-mesh for the density of states): 9 to 17 s each on 16 vCPUs (AMD EPYC).", "Of these, the runs added for the analysis of the shells used 4.5 vCPU-minutes.", "Of these, the runs added for the analysis of the band edges used 2.4 vCPU-minutes."]}}